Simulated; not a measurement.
{"formula": "AgPd2F11", "space_group": "Ibam", "property": "band gap", "method": {"name": "HSE06, without phonons or spin–orbit coupling, but for the values that name the coupling", "program": "dft", "known_error": "We have no test on such crystals, and in our tests on nine compounds of Pd, Pt or Ir without moments, none an oxide, fluoride or chloride, HSE06 missed the measured gap by 0.3 eV on average, either way."}, "notes": ["HSE06's band edges were sought on its k-mesh, at points where the ground state's bands lie at or near their edges, and where its own levels pointed to a narrower gap. So a place that symmetry doesn't fix is usually taken from those bands, and is only rough.", "The change that spin–orbit coupling makes to the gap is from HSE06 made self-consistent with it.", "Coordinates of k are in the reciprocal axes of the conventional cell."], "values": {"band_gap_eV": 0.99, "gap_type": "direct", "valence_top_at": "near k = (0, 0.09, 0)", "conduction_bottom_at": "near k = (0, 0.09, 0)", "least_direct_gap_eV": 0.99, "band_gap_with_spin_orbit_eV": 0.96, "valence_top_with_spin_orbit_at": "Γ", "conduction_bottom_with_spin_orbit_at": "Γ", "least_direct_gap_with_spin_orbit_eV": 0.96}, "structure": {"cell": {"a": 7.914, "b": 10.209, "c": 10.497}, "sites": [["Ag", "4a", 0, 0, 0.25], ["Pd", "8j", 0.2226, 0.4102, 0], ["F", "4d", 0.5, 0, 0], ["F", "8j", 0.0683, 0.8312, 0], ["F", "16k", 0.1475, 0.3036, 0.131], ["F", "16k", 0.1943, 0.0316, 0.1289]], "relaxed_in": "r²SCAN+rVV10", "starting_structure": "a calculated one from the Alexandria database"}, "ground_state": {"method": "r²SCAN+rVV10", "program": "dft", "energy_above_hull_meV_per_atom": 71, "band_gap_eV": 0.24, "magnetic_order": "none"}, "run_times": {"this_property": ["HSE06 single point with band energies, 4 runs (28 atoms): from 32 s (16 k-points, bands at 5 k-points) to 59 s (45 k-points, bands at 6 k-points) on 16 vCPUs (AMD EPYC), summing to 3.0 min.", "HSE06 single point, 2 runs (28 atoms): 17 s (16 k-points) and 44 s (45 k-points) on 16 vCPUs (AMD EPYC).", "r²SCAN+SOC single point with band energies (28 atoms, 32 k-points, with a search for the band edges over many further k-points): 23 s on 16 vCPUs (AMD EPYC).", "HSE06+SOC single point with band energies, 2 runs (28 atoms, 16 k-points): 1.9 min (bands at 2 k-points) and 2.5 min (bands at 4 k-points) on 32 vCPUs (AMD EPYC).", "r²SCAN single point (28 atoms, 3×3×3 k-mesh): 15 s on 4 vCPUs (AMD EPYC).", "r²SCAN single point (28 atoms, 96 k-points): 10 s on 16 vCPUs (AMD EPYC).", "r²SCAN single point with band energies, 3 runs (28 atoms, 72 k-points): from 10 s (bands at 7 k-points) to 19 s (bands at 75 k-points) on 16 vCPUs (AMD EPYC), summing to 40 s.", "Together these used 3.8 vCPU-hours."]}}